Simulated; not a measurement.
{"formula": "ThCuIn", "space_group": "F-43m", "property": "plasma frequency and Fermi velocity", "method": {"name": "r²SCAN", "program": "The DFT code and BoltzTraP2 26.3.1", "known_error": "In our tests on 28 metals, its plasma frequencies missed the measured ones by 13% in the median and were mostly too high, most of all in the magnets Fe and FeSn, at 1.7 and 2.6 times the measured."}, "notes": ["BoltzTraP2 interpolated the bands from 1540 irreducible k-points. The sums over the Fermi surface are at 300 K, without spin–orbit coupling. The plasma frequency is Drude's, unscreened. All electrons are taken to have one mean free path λ, which isn't calculated. Correlations that make electrons heavier are left out."], "caution": "Some of these results are doubtful; see the notes after them.", "structure": {"cell": {"a": 6.655}, "sites": [["Th", "4a", 0, 0, 0], ["Cu", "4c", 0.25, 0.25, 0.25], ["In", "4b", 0.5, 0.5, 0.5]], "relaxed_in": "r²SCAN", "starting_structure": "a calculated one from the Open Quantum Materials Database"}, "values": {"plasma_frequency_eV": 1.31, "rms_fermi_velocity_1e5_m_per_s": 4.16, "resistivity_times_mean_free_path_1e-16_ohm_m2": 126}, "ground_state": {"method": "r²SCAN", "program": "dft", "energy_above_hull_meV_per_atom": 0, "magnetic_order": "none"}, "notes_on_the_results": {"notes": ["On their own k-mesh, these sums have 0.092 states per eV and atom at the Fermi level.", "In this method it has few carriers, whose number rests on a slight overlap of the bands, so these figures are only rough."]}, "run_times": {"this_property": ["r²SCAN single point with band energies, 8 runs (3 atoms, 9×9×9 k-mesh): from 10 s (bands at 256 k-points) to 38 s (bands at 320 k-points) on 4 vCPUs (Intel Xeon), summing to 2.7 min.", "r²SCAN single point with band energies (3 atoms, 9×9×9 k-mesh, bands at 1,540 k-points): 13 s on 16 vCPUs (Intel Xeon).", "BoltzTraP2, band interpolation and Boltzmann transport, 5 runs (3 atoms, 4 bands): from 4 s (45 irreducible k-points) to 28 s (1,540 irreducible k-points) on 4 vCPUs (Intel Xeon), summing to 49 s.", "Together these used 18 vCPU-minutes."]}}